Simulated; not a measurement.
{"formula": "NiGa2SnO6", "space_group": "R3", "property": "surface energy and band edges", "of": {"face": "(1 0 -1 7)", "terminations": ["half a plane of O, with 0.5 Ga (out of GaO) at 0.43 Å, 0.5 O (out of NiO) at 0.59 Å, half a plane of O at 1.30 Å, half a plane of GaSn at 1.39 Å, half a plane of O at 1.48 Å, O at 1.79 Å, GaO0.5 (out of GaO) at 2.21 Å, Ni0.5O (out of NiO) at 2.36 Å, half a plane of O at 2.68 Å and O at 3.09 Å beneath it as cut", "half a plane of O, with 0.5 Ni (out of NiO) at 0.36 Å, 0.5 O (out of GaO) at 0.49 Å, half a plane of O at 1.21 Å, half a plane of GaSn at 1.30 Å, half a plane of O at 1.39 Å, O at 1.79 Å, NiO0.5 (out of NiO) at 2.14 Å, Ga0.5O (out of GaO) at 2.27 Å, half a plane of O at 2.68 Å and O at 3.00 Å beneath it as cut"]}, "method": {"name": "r²SCAN+U (U = 2.4 eV on Ni) on a slab", "program": "dft"}, "notes": ["The cut isn't flat, but goes round some atoms.", "The cut breaks 12.1 Ga–O (1.93 to 2.14 Å), 10.4 Ni–O (2.06 to 2.11 Å) and 1.7 Sn–O (2.11 Å) bonds per nm², for the two new faces together.", "The slab's two sides differ, so its energy and stress are their means, and any pair of numbers is in the order of the terminations.", "With a U, the d or f electrons at a face may have several states, and no other was sought.", "The slab is bare and stoichiometric. A learned potential (PET-OMat) chose its cut.", "The values leave out spin–orbit coupling.", "The remaining notes are on the crystal's structure and ground state.", "In our tests on oxides of divalent Mn or Ni, the gap in r²SCAN with a U was mostly too narrow, by up to 1.8 eV.", "r²SCAN+U can choose the wrong magnetic order, or give one to a crystal that really has none."], "caution": "Some of these results are doubtful; see the notes after them.", "values": {"mean_surface_energy_J_per_m2": null, "ionisation_energy_eV": null, "electron_affinity_eV": null}, "structure": {"cell": {"a": 5.116, "c": 13.731}, "sites": [["Ni", "3a", 0, 0, 0], ["Ga", "3a", 0, 0, 0.2107], ["Ga", "3a", 0, 0, 0.7065], ["Sn", "3a", 0, 0, 0.4978], ["O", "9b", 0.0384, 0.3548, 0.7702], ["O", "9b", 0.0421, 0.6845, 0.2697]], "relaxed_in": "r²SCAN+U (U = 2.4 eV on Ni)", "starting_structure": "a calculated one from the Alexandria database", "slab": {"atoms": 180, "thickness_A": 16.1, "surface_cell": {"a": 5.12, "b": 22.61, "gamma": 90.0}}}, "ground_state": {"method": "r²SCAN+U", "program": "dft", "energy_above_hull_meV_per_atom": 76, "magnetic_order": "antiferromagnetic"}, "notes_on_the_results": {"notes": ["As cut, the slab has an electric field inside, from a polar cut or from charge that passes between its sides, and it wasn't relaxed. Another termination of this face needn't have one. Such a field tilts a slab's levels, and makes its energy depend on its thickness. So its figures are unreliable, and none is given as a value."], "on_the_method": {"known_error": "None applies, since it gives no value."}}, "run_times": {"this_property": ["The learned potential PET-OMat, first guess at the structure, which DFT may not use (20 atoms): 9 s on 4 vCPUs (AMD EPYC).", "The learned potential PET-OMat, screening and relaxations of candidate slabs, 8 runs: from 12 s (at most 96 atoms) to 5.9 min (at most 200 atoms, 7 faces) on 16 vCPUs, summing to 18 min.", "r²SCAN+U single point, 19 runs (spin-polarised): from 26 s (60 atoms, 16 k-points, cell with vacuum) to 17 min (120 atoms, 44 k-points, cell with vacuum) on 16 vCPUs, summing to 75 min.", "r²SCAN+U single point, 5 runs (20 atoms, spin-polarised): from 51 s (48 k-points) to 94 s (90 k-points) on 4 vCPUs (Intel Xeon), summing to 5.8 min.", "r²SCAN+U single point (180 atoms, 33 k-points, spin-polarised, cell with vacuum): 34 min on 32 vCPUs (Intel Xeon).", "r²SCAN+U relaxation in a fixed cell, 2 runs (4 k-points, spin-polarised, cell with vacuum, 6 steps): 83 s (80 atoms) and 3.3 min (120 atoms) on 16 vCPUs.", "r²SCAN+U single point with band energies (120 atoms, 9 k-points, bands at 17 k-points, spin-polarised, cell with vacuum): 10 min on 16 vCPUs (Intel Xeon).", "r²SCAN+U single point with band energies (20 atoms, 32 k-points, bands at 1 k-point, spin-polarised): 22 s on 4 vCPUs (Intel Xeon).", "HSE06 single point with band energies (20 atoms, 32 k-points, bands at 2 k-points, spin-polarised): 87 s on 16 vCPUs (AMD EPYC).", "HSE06 single point (80 atoms, 4 k-points, spin-polarised, cell with vacuum): 3.8 min on 16 vCPUs (AMD EPYC).", "Together these used 49 vCPU-hours.", "These runs were for 7 cuts of its faces together."]}}